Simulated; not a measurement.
{"formula": "YB12", "space_group": "Fm-3m", "property": "plasma frequency and Fermi velocity", "method": {"name": "r²SCAN", "program": "The DFT code and BoltzTraP2 26.3.1", "known_error": "In our tests on 28 metals, its plasma frequencies missed the measured ones by 13% in the median and were mostly too high, most of all in the magnets Fe and FeSn, at 1.7 and 2.6 times the measured."}, "notes": ["BoltzTraP2 interpolated the bands from 73 irreducible k-points. The sums over the Fermi surface are at 300 K, without spin–orbit coupling. The plasma frequency is Drude's, unscreened. All electrons are taken to have one mean free path λ, which isn't calculated. Correlations that make electrons heavier are left out."], "values": {"plasma_frequency_eV": 5.32, "rms_fermi_velocity_1e5_m_per_s": 10.7, "resistivity_times_mean_free_path_1e-16_ohm_m2": 18.6}, "structure": {"cell": {"a": 7.49}, "sites": [["Y", "4a", 0, 0, 0], ["B", "48i", 0.5, 0.1689, 0.1689]], "relaxed_in": "r²SCAN", "starting_structure": "a measured one from the Crystallography Open Database"}, "ground_state": {"method": "r²SCAN", "program": "dft", "energy_above_hull_meV_per_atom": 0, "magnetic_order": "none"}, "run_times": {"this_property": ["r²SCAN single point with band energies, 2 runs (13 atoms, 432 k-points): 4 s (bands at 35 k-points) and 4 s (bands at 73 k-points) on 4 vCPUs (AMD EPYC).", "r²SCAN single point with band energies (13 atoms, 432 k-points, bands at 320 k-points): 4 s on 16 vCPUs (AMD EPYC).", "BoltzTraP2, band interpolation and Boltzmann transport, 2 runs (13 atoms, 2 bands): 6 s (35 irreducible k-points) and 6 s (73 irreducible k-points) on 4 vCPUs (AMD EPYC).", "Together these used 2.4 vCPU-minutes."]}}